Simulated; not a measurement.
{"formula": "RhPd2Sn4", "space_group": "R-3m", "property": "orbital make-up of the electronic states", "method": {"name": "r²SCAN, with Löwdin's projections of the states", "program": "our DFT code", "known_error": "In our tests on 61 crystals, our DFT code and VASP agreed within 0.05 eV on a centre and 1 point on a share nine times in ten, but another choice of orbitals often changes a share by 10 to 60% of itself, and typically moves a centre by 0.1 eV, or by 0.3 for an early metal's d and 0.7 for a metal's p."}, "notes": ["Our DFT code projects the states on free atoms' orbitals, made orthogonal by Löwdin's method, and our own script averages over energy, so counts and shares are approximate.", "A shell's centre is the mean energy of the middle 80% of its filled states, over all its element's atoms, and its marks are the means around their 10% and 90% points. Its count includes its share of the bonds, so a formally empty shell has one too.", "Energies are from the Fermi level, and states are counted down to −12 eV, or −17 for Sn 5s and Sn 5p. A shell may have gaps between its marks, so its centre is a mean and needn't be a level. Weight in a distant band can pull a mark far out, and the centre too.", "Densities of states are of both spins, and are converged to about 5%, except beside narrow peaks and in dips. Those at the Fermi level are averaged over about 0.1 eV, so beside a steep edge they take in its tail.", "The rest of the states lies in shells that aren't named, such as most elements' outer s, or in no orbital, as between the atoms. Most metals' empty p shells aren't projected on, so their neighbours' counts and shares take in part of that weight.", "These states are calculated without spin–orbit coupling, which would split Sn 5p."], "values": {"filled_shells": {"Rh 4d": {"electrons_per_atom": 8.5, "centre_eV": -2.36, "lower_mark_eV": -4.4, "upper_mark_eV": -1.1}, "Pd 4d": {"electrons_per_atom": 9.3, "centre_eV": -3.64, "lower_mark_eV": -5.1, "upper_mark_eV": -2.0}, "Sn 5s": {"electrons_per_atom": 1.5, "centre_eV": -7.37, "lower_mark_eV": -9.8, "upper_mark_eV": -2.0}, "Sn 5p": {"electrons_per_atom": 2.4, "centre_eV": -3.37, "lower_mark_eV": -7.2, "upper_mark_eV": -0.7}}, "states_at_the_fermi_level_per_eV_per_atom": 0.34, "mean_states_per_eV_per_atom_in_ranges_from_the_fermi_level": {"−1.5 to 0 eV": 0.53, "−0.3 to 0 eV": 0.35, "0 to 0.3 eV": 0.33, "0 to 1.5 eV": 0.39}, "shares_at_the_fermi_level_percent": {"Sn 5p": 52, "Rh 4d": 18, "Pd 4d": 15, "Sn 5s": 10, "the rest": 5}, "states_at_the_fermi_level_per_eV_per_atom_of_its_element": {"Rh 4d": 0.43, "Pd 4d": 0.18, "Sn 5s": 0.057, "Sn 5p": 0.3}}, "structure": {"cell": {"a": 4.205, "c": 28.601}, "sites": [["Rh", "3a", 0, 0, 0], ["Pd", "6c", 0, 0, 0.0965], ["Sn", "6c", 0, 0, 0.1988], ["Sn", "6c", 0, 0, 0.3764]], "relaxed_in": "r²SCAN", "starting_structure": "a calculated one from the Alexandria database"}, "ground_state": {"method": "r²SCAN", "program": "our DFT code", "energy_above_hull_meV_per_atom": 61, "magnetic_order": "none"}, "notes_on_the_results": {"notes": ["Within 1.5 eV of the Fermi level the density of states, per eV and atom and averaged over about 0.1 eV, is highest (0.90) at the lower end of that range. Within 1.5 eV of the Fermi level it is lowest (0.32) at +0.35 eV."]}, "run_times": {"this_property": ["Our DFT code, r²SCAN single point with density of states (7 atoms, 10×10×10 k-mesh, 18×18×18 k-mesh for the density of states): 28 s on 16 vCPUs (AMD EPYC)."]}}